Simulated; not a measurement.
{"material": "GaN with Y on 33.3% of the cation sites, as a (0001) film at +1% biaxial strain", "wanted": "its permittivity, stiffness and piezoelectric constants", "series": ["GaN with 16 X on cation sites, in a cell of 48 formula units, as a film at +1% strain: the element X changes", "GaN with n Y on cation sites, in a cell of 48 formula units, as a film at +1% strain: the number n changes", "GaN with 16 Y on cation sites, in a cell of 48 formula units, as a film: the strain changes"], "method": "Plane-wave PAW DFT in our DFT code, at 0 K, in a neutral periodic cell of 48 formula units, Ga32Y16N48, with a smooth cutoff centred at 570 eV (510 in HSE06). Structures were searched with the learned potential PET-MAD, and relaxed on the forces of r²SCAN+rVV10. The cations are in one fixed quasi-random arrangement. The film is a bulk cell with no surfaces, whose plane is held at this strain from the same composition's stress-free wurtzite phase (positive is tensile). Its height is free. Values in r²SCAN, PBEsol and LDA are each relaxed again in that functional, on its own lattice. Gaps are between the last filled and the first empty level on four k-points that include Γ, after a search for lower electronic states, and HSE06's are on the r²SCAN+rVV10 structures. Optical permittivities and Born charges are by perturbation theory, on k-points that our DFT code refines. The ions' harmonic response, the stiffness and the Berry phases are by finite differences on a shifted 2×2×2 k-mesh.", "definitions": "Permittivities are relative and at fixed strain, stiffnesses are at fixed field, and piezoelectric constants are the proper ones. All are those of one domain, with no part from moving walls, hopping defects or a change of phase. Axis 3 is c, from a cation to the anion that it bonds along c, and the tensors are averaged about it. d33f = e33/C33 and e31f = e31 − e33·C13/C33 are a clamped film's, kt² = e33²/(e33² + ε₀·ε33·C33), and the sound speed is the longitudinal one at open circuit. Stiffnesses are the slopes of the stress in the strained state, and C13 is that of σ3. The effective polar frequency is that at which one vibration with all the Born charges' strength would give the ions' part of the permittivity. The shifts are means along axis 3, for a field or a strain along it, and linearity is tested only there. Coordinations are Hoppe's effective ones.", "known_errors": ["Mean errors of r²SCAN+rVV10 against measurements at room temperature, with marks that were set beforehand: undoped wurtzites' stiffness, 5% on 15 values (mark 10%); undoped wurtzites' piezoelectric constants, 17% on 6 values (mark 20%); undoped wurtzites' static permittivity, 8% on 5 values (mark 15%); d33 in wurtzite alloys other than AlScN, 57% on 4 values (mark 30%), which misses; their gain in d33, 37% on 6 changes with doping (mark 50%); wurtzites' optical permittivity, 12% on 11 values (mark 10%) and 37% on 5 changes with doping (mark 50%), which misses.", "For GaN alone, the sizes were off by these amounts: static permittivity +0 to +1% (2 values); stiffness −2 to +5% (5 values); optical permittivity +1% (1 value).", "Most alloys' measured values are films' or resonators', and laboratories differ by up to about half, so that error may not all be the method's. Strained films, GaN's piezoelectric constants and hosts other than AlN, GaN and ZnO weren't checked against measurements.", "Against denser k-meshes, in three alloys, the semilocal permittivities, stiffnesses and e33 moved by 0.2% at most, and the shears' e by under 2%.", "In 8 polar cells VASP, along our DFT code's patterns of shifts, differed on average by 12.6% in the ions' part of ε33, 1.2% in e33 and 0.3% in C33.", "In 12 nitride alloys, the standard deviation between two or three quasi-random arrangements was 0 to 8% in e33, 1 to 12% in d33f and 0 to 5% in ε33."], "phases": {"wurtzite": {"static_permittivity_33": {"r²SCAN+rVV10": 15.82, "r²SCAN": 16.0, "PBEsol": 16.78, "LDA": 16.19}, "static_permittivity_11": {"r²SCAN+rVV10": 11.84, "r²SCAN": 11.93, "PBEsol": 12.43, "LDA": 12.07}, "optical_permittivity_33": {"r²SCAN+rVV10": 6.06, "r²SCAN": 6.04, "PBEsol": 6.68, "LDA": 6.54}, "optical_permittivity_11": {"r²SCAN+rVV10": 6.07, "r²SCAN": 6.04, "PBEsol": 6.62, "LDA": 6.53}, "e33_C_per_m2": {"r²SCAN+rVV10": 2.04, "r²SCAN": 1.98, "PBEsol": 2.11, "LDA": 2.17}, "e31_C_per_m2": {"r²SCAN+rVV10": -0.64, "r²SCAN": -0.61, "PBEsol": -0.63, "LDA": -0.67}, "e15_C_per_m2": {"r²SCAN+rVV10": -0.31, "r²SCAN": -0.28, "PBEsol": -0.28, "LDA": -0.31}, "d33f_pm_per_V": {"r²SCAN+rVV10": 9.82, "r²SCAN": 9.65, "PBEsol": 10.9, "LDA": 10.51}, "e31f_C_per_m2": {"r²SCAN+rVV10": -1.75, "r²SCAN": -1.66, "PBEsol": -1.81, "LDA": -1.91}, "thickness_coupling_kt2_percent": {"r²SCAN+rVV10": 12.5, "r²SCAN": 11.9, "PBEsol": 13.4, "LDA": 13.7}, "C33_GPa": {"r²SCAN+rVV10": 208, "r²SCAN": 206, "PBEsol": 193, "LDA": 206}, "C11_GPa": {"r²SCAN+rVV10": 229, "r²SCAN": 228, "PBEsol": 221, "LDA": 234}, "C12_GPa": {"r²SCAN+rVV10": 124, "r²SCAN": 119, "PBEsol": 118, "LDA": 128}, "C13_GPa": {"r²SCAN+rVV10": 113, "r²SCAN": 110, "PBEsol": 109, "LDA": 117}, "C44_GPa": {"r²SCAN+rVV10": 68, "r²SCAN": 68, "PBEsol": 65, "LDA": 67}, "sound_speed_along_c_km_per_s": {"r²SCAN+rVV10": 6.51, "r²SCAN": 6.48, "PBEsol": 6.31, "LDA": 6.44}, "gap_eV": {"r²SCAN+rVV10": 2.17, "r²SCAN": 2.18, "PBEsol": 1.76, "LDA": 1.92, "HSE06": 2.94}, "lattice_constants_A": {"r²SCAN+rVV10": [3.432, 5.24], "r²SCAN": [3.439, 5.258], "PBEsol": [3.431, 5.234], "LDA": [3.401, 5.185]}, "what_explains_them_in_r²SCAN+rVV10": {"c_over_a": 1.527, "mean_u": 0.3951, "least_and_most_buckling_of_a_column_A": [0.27, 0.7], "volume_per_cation_site_A3": 26.72, "density_g_per_cm3": 5.601, "by_element": {"Ga": {"coordination": 3.9, "bond_A": 1.98, "bader_charge_e": 1.61, "born_charge_11_33_e": [2.73, 2.78], "shift_against_N_pm_per_MV_per_cm": 0.36, "shift_against_N_pm_per_percent_of_strain": 0.95}, "Y": {"coordination": 4.1, "bond_A": 2.242, "bader_charge_e": 1.98, "born_charge_11_33_e": [3.17, 3.48], "shift_against_N_pm_per_MV_per_cm": 0.66, "shift_against_N_pm_per_percent_of_strain": 2.52}, "N": {"coordination": 3.6, "bond_A": 2.029, "bader_charge_e": -1.73, "born_charge_11_33_e": [-2.88, -3.01]}}, "mean_stress_in_the_plane_GPa": 2.3, "effective_polar_frequency_11_33_per_cm": [473, 381], "ions'_part_of_the_permittivity_33": {"linear": 9.76, "between fields of ±1 MV/cm": 9.77}, "with_the_ions_clamped": {"e33_C_per_m2": -0.74, "C33_GPa": 327}, "ions'_part_of_e33_C_per_m2": {"linear": 2.78, "between strains of ±0.5%": 2.78}}}}, "changes": {"from": "GaN with Y on 33.3% of the cation sites, as a (0001) film at 0% biaxial strain", "the wurtzite phase's static permittivity along c": {"r²SCAN+rVV10": 0.77, "r²SCAN": 0.83, "PBEsol": 0.92, "LDA": 0.83, "methods_agree_on_the_sign": "yes"}, "the wurtzite phase's e33, in C/m²": {"r²SCAN+rVV10": 0.16, "r²SCAN": 0.17, "PBEsol": 0.2, "LDA": 0.18, "methods_agree_on_the_sign": "yes"}, "the wurtzite phase's d33 with its plane clamped, in pm/V": {"r²SCAN+rVV10": 1.1, "r²SCAN": 1.19, "PBEsol": 1.42, "LDA": 1.23, "methods_agree_on_the_sign": "yes"}, "the wurtzite phase's thickness coupling kt², in %": {"r²SCAN+rVV10": 1.5, "r²SCAN": 1.7, "PBEsol": 2.0, "LDA": 1.8, "methods_agree_on_the_sign": "yes"}, "the wurtzite phase's C33, in GPa": {"r²SCAN+rVV10": -8, "r²SCAN": -8, "PBEsol": -9, "LDA": -8, "methods_agree_on_the_sign": "yes"}}, "r²SCAN+rVV10_structure_of_the_wurtzite_phase": {"cell_A": [[10.295, 0.0, 0.0], [0.0, 11.887, 0.0], [0.0, 0.0, 10.48]], "fractional_positions": {"Ga": "0.9993 0.0161 0.9985; 0.1684 0.2403 0.0003; 0.9974 0.1570 0.2512; 0.9917 0.0110 0.5047; 0.1443 0.2575 0.5026; 0.9920 0.1726 0.7526; 0.1628 0.4123 0.7536; 0.9891 0.6718 0.2613; 0.1516 0.9275 0.2614; 0.9866 0.4934 0.5139; 0.9930 0.6720 0.7442; 0.1573 0.9222 0.7515; 0.3328 0.1689 0.2679; 0.5100 0.4040 0.2655; 0.5168 0.2466 0.5005; 0.3405 0.4956 0.0118; 0.5028 0.7449 0.9976; 0.5199 0.9197 0.2613; 0.5178 0.7490 0.5078; 0.5077 0.9084 0.7458; 0.8315 0.2449 0.9974; 0.6739 0.1573 0.2629; 0.6792 0.9950 0.5063; 0.8321 0.2480 0.5070; 0.6768 0.1629 0.7458; 0.8289 0.4116 0.7506; 0.6535 0.4970 0.9984; 0.8413 0.9212 0.2611; 0.6825 0.5020 0.5086; 0.8280 0.7502 0.5108; 0.6749 0.6682 0.7502; 0.8430 0.9260 0.7453", "Y": "0.1563 0.4068 0.2289; 0.9920 0.4948 0.9703; 0.1493 0.7603 0.0081; 0.1511 0.7562 0.4883; 0.3341 0.9976 0.0105; 0.5031 0.2580 0.0084; 0.3423 0.9978 0.4778; 0.3252 0.1631 0.7294; 0.5097 0.4170 0.7339; 0.3437 0.6746 0.2376; 0.3293 0.4903 0.4805; 0.3335 0.6701 0.7514; 0.6716 0.0014 0.9943; 0.8297 0.4086 0.2484; 0.8256 0.7598 0.9849; 0.6757 0.6679 0.2489", "N": "0.9971 0.0022 0.1899; 0.1662 0.2203 0.1892; 0.9902 0.1690 0.4405; 0.1326 0.4116 0.4412; 0.0001 0.0118 0.6907; 0.1383 0.2598 0.6891; 0.9994 0.1768 0.9410; 0.1852 0.4046 0.9576; 0.9893 0.5238 0.1821; 0.1510 0.7626 0.2303; 0.9715 0.6517 0.4504; 0.1428 0.9378 0.4426; 0.9964 0.4988 0.7105; 0.1483 0.7608 0.7070; 0.9926 0.6698 0.9253; 0.1496 0.9360 0.9375; 0.3410 0.0006 0.2349; 0.5047 0.2399 0.2236; 0.3286 0.1923 0.4592; 0.5288 0.4088 0.4568; 0.3346 0.9757 0.6966; 0.5206 0.2349 0.6866; 0.3266 0.1708 0.9416; 0.4931 0.4321 0.9427; 0.3507 0.4832 0.2153; 0.5144 0.7745 0.1810; 0.3511 0.6792 0.4579; 0.5335 0.9046 0.4453; 0.3132 0.4904 0.6921; 0.5239 0.7512 0.6919; 0.3350 0.6599 0.9801; 0.5020 0.8958 0.9297; 0.6762 0.0009 0.2096; 0.8344 0.2271 0.1858; 0.6752 0.1594 0.4496; 0.8316 0.4102 0.4620; 0.6736 0.9986 0.6963; 0.8327 0.2496 0.6933; 0.6780 0.1744 0.9299; 0.8042 0.4037 0.9411; 0.6485 0.4880 0.1854; 0.8505 0.7678 0.1974; 0.6734 0.6632 0.4592; 0.8397 0.9161 0.4511; 0.6923 0.5128 0.6925; 0.8336 0.7584 0.7007; 0.6508 0.6539 0.9403; 0.8551 0.9361 0.9281"}}, "run_times": ["one phase's search with PET-MAD, and its r²SCAN+rVV10 relaxations in our DFT code (96 atoms): 201 s on 4 vCPUs (AMD EPYC).", "one phase's search with PET-MAD, and its r²SCAN+rVV10 relaxations in our DFT code (96 atoms): 144 s on 8 vCPUs (AMD EPYC).", "one phase's r²SCAN+rVV10 relaxations in our DFT code as a clamped film, with starts and steps from PET-MAD (96 atoms): 142 s on 8 vCPUs (Intel Xeon).", "r²SCAN+rVV10 relaxations and responses to fields and strains, for 1 phase, in our DFT code (96 atoms): 3,468 s on 16 vCPUs (AMD EPYC).", "the phases relaxed again in r²SCAN, in our DFT code, with steps from PET-MAD (96 atoms): 613 s on 8 vCPUs (Intel Xeon).", "r²SCAN relaxations and responses to fields and strains, for 1 phase, in our DFT code (96 atoms): 4,941 s on 16 vCPUs (Intel Xeon 6975P-C).", "the phases relaxed again in PBEsol, in our DFT code, with steps from PET-MAD (96 atoms): 822 s on 8 vCPUs (Intel Xeon).", "PBEsol relaxations and responses to fields and strains, for 1 phase, in our DFT code (96 atoms): 2,227 s on 16 vCPUs (AMD EPYC).", "the phases relaxed again in LDA, in our DFT code, with steps from PET-MAD (96 atoms): 333 s on 8 vCPUs (Intel Xeon).", "LDA relaxations and responses to fields and strains, for 1 phase, in our DFT code (96 atoms): 5,936 s on 16 vCPUs (Intel Xeon).", "HSE06 single points in our DFT code, with a search for lower electronic states (96 atoms): 376 s on 16 vCPUs (Intel Xeon)."]}